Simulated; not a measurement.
{"formula": "NbO(PO4)", "space_group": "P4/n", "property": "elastic stiffness", "method": {"name": "r²SCAN, from the stresses under strains of about 1% with the atoms relaxed, at 0 K", "program": "dft", "known_error": "In our tests of r²SCAN on semiconductors and insulators without moments, the bulk modulus was typically 6% from the measured one (167 crystals), and the shear modulus 4%, mostly too high (57)."}, "notes": ["The constants are the independent ones, in Voigt's notation, with x along a and y in the plane of a and b.", "The first three moduli are a polycrystal's, as Hill's means of Reuss's and Voigt's bounds, and they give the sound speeds and the Debye temperature. The hydrostatic bulk modulus is a single crystal's, in the limit of zero pressure. The minimum conductivity is Cahill's estimate of what vibrations alone would carry in the same solid fully disordered, at high temperature, and isn't the crystal's.", "An elastically stable crystal can still have unstable vibrations.", "The remaining notes are on the crystal's structure and ground state.", "In a wide-gap oxide of Ti, V, Nb, Ta, Mo or W, the gap in r²SCAN is typically 0 to 15% below the measured edge of absorption, by our tests."], "structure": {"origin_choice": 2, "cell": {"a": 6.419, "c": 4.103}, "sites": [["Nb", "2c", 0.25, 0.25, 0.2813], ["P", "2a", 0.25, 0.75, 0], ["O", "2c", 0.25, 0.25, 0.7098], ["O", "8g", 0.0561, 0.7302, 0.786]], "relaxed_in": "r²SCAN", "starting_structure": "a measured one from the Crystallography Open Database"}, "values": {"bulk_modulus_GPa": 60.5, "shear_modulus_GPa": 59.4, "young_modulus_GPa": 134, "poisson_ratio": 0.13, "elastically_stable": true, "elastic_constants_GPa": {"C11": 213, "C12": -35.5, "C13": 23.3, "C33": 105, "C44": 42.6, "C66": 63.2, "C16": 1.7}, "density_g_per_cm3": 4.0, "hydrostatic_bulk_modulus_GPa": 59.6, "bulk_modulus_bounds_GPa": [59.6, 61.4], "shear_modulus_bounds_GPa": [54.4, 64.3], "universal_anisotropy_index": 0.94, "bulk_over_shear_modulus": 1.02, "young_moduli_along_x_y_z_GPa": [200, 200, 98.6], "linear_compressibilities_along_x_y_z_per_TPa": [4.65, 4.65, 7.48], "longitudinal_sound_speed_km_per_s": 5.91, "transverse_sound_speed_km_per_s": 3.85, "mean_sound_speed_km_per_s": 4.22, "debye_temperature_K": 548, "minimum_lattice_thermal_conductivity_W_per_m_K": 1.4}, "ground_state": {"method": "r²SCAN", "program": "dft", "energy_above_hull_meV_per_atom": 0, "magnetic_order": "none"}, "run_times": {"this_property": ["r²SCAN relaxation in a fixed cell for the elastic constants, 5 runs (14 atoms, 128 k-points): from 6 s (1 step) to 21 s (13 steps) on 16 vCPUs (AMD EPYC), summing to 72 s."]}}